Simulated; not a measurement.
{"formula": "Ag2In2Te3S", "space_group": "C2", "property": "point defect", "of": {"defect": "Ag vacancy"}, "method": {"name": "r²SCAN+rVV10 supercell at one k-point, searched from several starting structures in PBEsol, corrected for its size, and set against HSE06's band edges", "program": "VASP 6.6.1, with our DFT code for the band edges and the permittivity, and pydefect 0.10.1 for the correction", "known_error": "This sort of defect wasn't checked systematically, but donors' levels deeper than 0.1 eV were 0.4 eV from measured ones on average, and anion vacancies' 0.6 eV; formation energies were 0.5 eV off for Schottky and Frenkel pairs, nearly all in halides, and a like calculation of neutral oxygen vacancies was 0.8 eV off."}, "notes": ["Charges from +1 to −1 were calculated, in a supercell of 48 atoms whose images lie 11.8 Å apart. There, at one mean-value k-point, away from Γ, VASP relaxed six defect structures with PBEsol, and then, with r²SCAN+rVV10, the best at each charge that the defect held. A relaxation stops, often at its first step in the second functional, once it is predicted to gain under 4 meV more in the first or 8 meV in the second, and that gain is counted. One that runs out of steps may have up to 50 meV left. The size correction (after Kumagai and Oba) uses a static permittivity of 11.6 to 12.4 by axis.", "The remaining notes are on the crystal's structure and ground state.", "r²SCAN+rVV10 puts Cu's and Ag's filled d levels too high, so such a compound's gap is typically 0.6 to 1.1 eV too narrow, and can close.", "With spin–orbit coupling a gap in r²SCAN+rVV10 is usually too narrow, so it needn't be nearer the real one than the gap without."], "structure": {"cell": {"a": 13.753, "b": 6.366, "c": 6.272, "beta": 116.12}, "sites": [["Ag", "4c", 0.1113, 0, 0.8247], ["In", "4c", 0.1216, 0.4691, 0.3816], ["Te", "2a", 0, 0.735, 0], ["Te", "4c", 0.248, 0.2225, 0.2353], ["S", "2b", 0, 0.2532, 0.5]], "relaxed_in": "r²SCAN+rVV10", "starting_structure": "a calculated one, made by putting other elements into a structure from the Materials Project or the Crystallography Open Database and relaxing it with the learned potential PET-OMat"}, "values": {"host_band_gap_eV": 1.06, "stable_charges": [0, -1], "transition_levels": [{"charges": "0/-1", "above_valence_band_eV": 0.04, "below_conduction_band_eV": 1.02, "kind": "shallow acceptor"}], "formation_energy_with_fermi_level_at_valence_band_top_eV": {"0": 0.77, "-1": 0.81}, "formation_energy_with_fermi_level_in_mid_gap_eV": 0.28, "growth_for_these_energies": {"favours_the_defect": "most", "chemical_potentials_from_elements_at_0_K_eV": {"Ag": -0.12}, "in_equilibrium_with": ["the phases into which the crystal would decompose, in its place", "elemental Te", "solid Ag₂Te from the Materials Project"]}, "opposite_growth": {"chemical_potentials_from_elements_at_0_K_eV": {"Ag": 0.0}, "in_equilibrium_with": ["the phases into which the crystal would decompose, in its place", "elemental Ag"], "adds_to_formation_energy_eV": 0.12}}, "ground_state": {"method": "r²SCAN+rVV10", "program": "our DFT code", "energy_above_hull_meV_per_atom": 22, "magnetic_order": "none"}, "notes_on_the_results": {"notes": ["Aligned by the mean electrostatic potential, HSE06's valence-band top lies 0.29 eV below r²SCAN+rVV10's, and its conduction-band bottom 0.18 eV above r²SCAN+rVV10's, whose gap is 0.59 eV with the supercell's settings. These values leave out spin–orbit coupling, which narrows the ground state's gap by 0.11 eV. Unless it is said below, a deep level stays put while those edges move, so its depth changes by that edge's shift.", "The level (0/−1) is shallow: no deeper state of its hole was found by a search that began in PBEsol, and a hydrogen-like model with a calculated band mass of 0.4 free-electron masses binds it by roughly 0.039 eV.", "At a charge of −1, its nearest S (at first 2.52 Å away) moves about 0.15 Å inwards, and its 3 nearest Te (at first 2.77 to 2.81 Å away) move about 0.25 Å inwards.", "These energies put the crystal 22 meV per atom above its competing phases of other formulas, which is within the functional's error, so it is taken as level with them, which narrows the chemical potentials' range or fixes them.", "With the Fermi level less than 0.25 eV below the conduction-band bottom its energy is below zero, so it would form until it had pushed the Fermi level back."]}, "run_times": {"this_property": ["Our DFT code, r²SCAN single point, 2 runs (8 atoms): 9 s (36 k-points) and 50 s (147 k-points) on 4 vCPUs.", "Our DFT code, r²SCAN single point with band energies, 3 runs (8 atoms): from 18 s (96 k-points, bands at 5 k-points) to 88 s (96 k-points, bands at 141 k-points) on 4 vCPUs, summing to 2.1 min.", "Our DFT code, HSE06 single point with band energies (8 atoms, 60 k-points, bands at 1 k-point): 2.1 min on 16 vCPUs (AMD EPYC).", "Our DFT code, HSE06 single point (8 atoms, 60 k-points): 2.0 min on 16 vCPUs (AMD EPYC).", "Our DFT code, r²SCAN DFPT Γ-point phonons, permittivity and Born charges with their ground state (8 atoms, 147 k-points, further k-points of its own for the field's response): 9.1 min on 4 vCPUs (Intel Xeon 6975P-C).", "pydefect, finite-size charge corrections, 5 runs: 2 to 3 s each on 4 vCPUs, summing to 11 s.", "Its runs, timed or not, include those on the perfect crystal, and any on an element, but not those behind its hull of competing phases."]}}